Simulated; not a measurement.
{"formula": "Mg2FeRh4Sn", "space_group": "P4/mmm", "property": "plasma frequency and Fermi velocity", "method": {"name": "r²SCAN", "program": "The DFT code and BoltzTraP2 26.3.1", "known_error": "In our tests on 28 metals, its plasma frequencies missed the measured ones by 13% in the median and were mostly too high, most of all in the magnets Fe and FeSn, at 1.7 and 2.6 times the measured."}, "notes": ["BoltzTraP2 interpolated the bands from 168 irreducible k-points. The sums over the Fermi surface are at 300 K, without spin–orbit coupling. The plasma frequency is Drude's, unscreened. All electrons are taken to have one mean free path λ, which isn't calculated. Correlations that make electrons heavier are left out.", "These are the figures of the magnetic order that is given, and can change much with that order.", "The remaining notes are on the crystal's structure and ground state.", "r²SCAN puts the magnetic metals Cr, Fe and Co too low in energy beside many of their compounds, so one that has been made can seem unstable, most of all where that element is among its competing phases.", "r²SCAN can give a metal moments that are too large, or that the real one lacks, and can choose the wrong order."], "structure": {"cell": {"a": 4.359, "c": 6.186}, "sites": [["Mg", "1a", 0, 0, 0], ["Mg", "1d", 0.5, 0.5, 0.5], ["Fe", "1b", 0, 0, 0.5], ["Rh", "4i", 0, 0.5, 0.2581], ["Sn", "1c", 0.5, 0.5, 0]], "relaxed_in": "r²SCAN", "starting_structure": "a calculated one from the Open Quantum Materials Database"}, "values": {"plasma_frequency_eV": 4.15, "rms_fermi_velocity_1e5_m_per_s": 6.71, "resistivity_times_mean_free_path_1e-16_ohm_m2": 21.7, "lowest_plasma_frequency_eV": 4.1, "highest_plasma_frequency_eV": 4.18, "resistivity_times_mean_free_path_along_best_axis_1e-16_ohm_m2": 21.6, "resistivity_times_mean_free_path_along_worst_axis_1e-16_ohm_m2": 21.7, "spin_polarisation_of_current_percent": 37}, "ground_state": {"method": "r²SCAN", "program": "dft", "energy_above_hull_meV_per_atom": 24, "magnetic_order": "ferromagnetic"}, "notes_on_the_results": {"notes": ["The plasma frequency is 4.18 eV in the ab plane and 4.10 along c, with a root mean square of 4.15.", "The resistivity times λ is 21.6 × 10⁻¹⁶ Ω m² in the ab plane and 21.7 along c, with a harmonic mean of 21.7.", "The mean plasma frequency is 3.44 eV for the majority spin and 2.32 eV for the minority spin, which add in squares. In these sums the two spins have 0.08 and 0.14 states per eV and atom, with root-mean-square velocities of 9.22 and 4.71 × 10⁵ m/s. With one relaxation time, the current's spin polarisation is 37%, in favour of the majority spin."]}, "run_times": {"this_property": ["r²SCAN single point with band energies, 3 runs (8 atoms, 720 k-points, spin-polarised): from 10 s (bands at 75 k-points) to 22 s (bands at 320 k-points) on 16 vCPUs (AMD EPYC), summing to 50 s.", "BoltzTraP2, band interpolation and Boltzmann transport, 2 runs (8 atoms): 17 s (14 bands, 168 irreducible k-points) and 18 s (13 bands, 75 irreducible k-points) on 4 vCPUs (AMD EPYC).", "Together these used 16 vCPU-minutes."]}}